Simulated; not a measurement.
{"formula": "Ag3NpI8", "space_group": "R-3m", "property": "Bader charges", "method": {"name": "r²SCAN+rVV10, with Bader's analysis of the density", "program": "our DFT code", "known_error": "In our tests on over 100 crystals, our DFT code's and VASP's mean charges of an element differed by 0.01 e in the median, and by about 0.3 e at most, in perchlorates, where our DFT code's match a calculation with all the electrons."}, "notes": ["Sites are numbered by element in the order of the structure's list, and are given only where an element's atoms differ by 0.05 e or more.", "A Bader charge is not an oxidation state: in a salt it's usually smaller, and in an alloy it also counts how the atoms share the space.", "Our own script averages the atoms' charges, and gives any maximum of the density on a bond between two like atoms of a non-metal or metalloid to those atoms.", "Electrons between the atoms, as in an electride, count as an atom's unless the density has a maximum there.", "The values leave out spin–orbit coupling.", "The remaining notes are on the crystal's structure and ground state.", "A partly filled 5f shell has several states in r²SCAN, and a calculation can end in one that is up to 0.1 eV per atom above the lowest, with another gap and another ranking of the magnetic orders.", "The ground state's moments on neptunium are the spins alone, without the orbital moments that spin–orbit coupling brings. The real moments on neptunium, and their order, may be quite different, or they may vanish.", "Without a U, r²SCAN+rVV10 can turn an insulating oxide or halide with moments into a metal.", "r²SCAN+rVV10 can give a metal moments that are too large, or that the real one lacks, and can choose the wrong order."], "caution": "The crystal's structure or ground state is in some doubt; see the notes after the results.", "structure": {"cell": {"a": 8.447, "c": 20.656}, "sites": [["Ag", "9d", 0.5, 0, 0.5], ["Np", "3b", 0, 0, 0.5], ["I", "6c", 0, 0, 0.2397], ["I", "18h", 0.1624, 0.8376, 0.5892]], "relaxed_in": "r²SCAN+rVV10", "starting_structure": "a calculated one from the Alexandria database"}, "values": {"mean_charges_e": {"Ag": 0.41, "Np": 1.9, "I": -0.39}, "charges_of_unlike_sites_e": {"I1": -0.28, "I2": -0.43}, "mean_basin_volumes_Å3": {"Ag": 20.2, "Np": 21.2, "I": 42.9}}, "ground_state": {"method": "r²SCAN+rVV10", "program": "our DFT code", "energy_above_hull_meV_per_atom": 23, "magnetic_order": "ferromagnetic", "kind_of_order_is_decided_in_this_method": false}, "notes_on_the_results": {"notes": ["The remaining notes are on the crystal's structure and ground state.", "The magnetic order is undecided, since the states that were compared may fill their orbitals differently.", "The ground state's Fermi level lies about 0.2 eV below a gap of about 0.4 eV, with 1 hole between them for every 12 atoms. r²SCAN puts the filled 5f levels of neptunium too high and the empty ones too low, which can close a gap, and then makes its magnetic order unreliable."]}, "run_times": {"this_property": ["Our DFT code, r²SCAN+rVV10 single point with Bader charges (12 atoms, 6×6×6 k-mesh, spin-polarised): 1.8 min on 16 vCPUs (Intel Xeon)."]}}